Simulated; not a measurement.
{"formula": "Sr3CaN2I2", "space_group": "Cm", "property": "band gap", "method": {"name": "HSE06, without phonons or spin–orbit coupling, but for the values that name the coupling", "program": "dft", "known_error": "In our tests on 150 semiconductors to which it gave 1 to 4 eV, HSE06 missed the measured gap by 0.3 eV on average, and was up to about 1 eV too narrow in ionic ones."}, "notes": ["The change that spin–orbit coupling makes to the gap is from HSE06 made self-consistent with it.", "Coordinates of k are in the reciprocal axes of the conventional cell."], "values": {"band_gap_eV": 2.97, "gap_type": "direct", "valence_top_at": "zone-boundary point k = (0.5, 0.5, −0.5)", "conduction_bottom_at": "zone-boundary point k = (0.5, 0.5, −0.5)", "least_direct_gap_eV": 2.97, "band_gap_with_spin_orbit_eV": 2.96, "least_direct_gap_with_spin_orbit_eV": 2.96}, "structure": {"cell": {"a": 15.356, "b": 3.943, "c": 6.832, "beta": 98.36}, "sites": [["Sr", "2a", 0, 0, 0], ["Sr", "2a", 0.1747, 0, 0.7257], ["Sr", "2a", 0.503, 0, 0.499], ["Ca", "2a", 0.6655, 0, 0.216], ["N", "2a", 0.0894, 0, 0.3551], ["N", "2a", 0.5883, 0, 0.8691], ["I", "2a", 0.3312, 0, 0.1166], ["I", "2a", 0.8361, 0, 0.6065]], "relaxed_in": "r²SCAN+rVV10", "starting_structure": "a calculated one, made by putting other elements into a structure from the Materials Project or the Crystallography Open Database and relaxing it with the learned potential PET-OMat"}, "ground_state": {"method": "r²SCAN+rVV10", "program": "dft", "energy_above_hull_meV_per_atom": 10, "band_gap_eV": 2.31, "band_gap_with_spin_orbit_eV": 2.29, "magnetic_order": "none"}, "notes_on_the_results": {"notes": ["The conduction bands are as low at Γ, to within 0.01 eV."]}, "run_times": {"this_property": ["HSE06 single point with band energies, 2 runs (8 atoms, bands at 2 k-points): 9 s (25 k-points) and 28 s (48 k-points) on 16 vCPUs (Intel Xeon).", "HSE06+SOC single point with band energies (8 atoms, 25 k-points, bands at 2 k-points): 84 s on 16 vCPUs (Intel Xeon).", "Together these used 32 vCPU-minutes."]}}